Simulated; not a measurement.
{"formula": "HfRhAl5", "space_group": "P4/mmm", "property": "relaxed structure and formation energy", "method": {"name": "r²SCAN", "program": "dft", "known_error": "On alloys and other crystals with few anions or none in our tests, it missed measured formation enthalpies by 0.05 eV per atom and volumes by 1.5% on average. Its competing phases and elements may have used any of our builds. Put on one zero, their energies agreed within 0.13 meV per atom in nine of ten, but about one magnetic run in fifty ended in another state."}, "notes": ["A learned potential took the relaxation's first steps, and DFT finished it. No distortion of lower symmetry was looked for, except any that an order of spins or orbitals brings, so the crystal may be unstable against one.", "The values with spin–orbit coupling rest on a further run, with no atom moved. All the others leave it out.", "The hull is built from a list of measured and predicted phases of these elements, in the same method. Most of those were relaxed by a learned potential and then loosely by DFT, which in a few left the potential's cell as it was.", "In our tests the cohesive energies of 22 transition metals missed by 0.4 eV per atom on average, and a compound carries its elements' errors in proportion.", "The states at the Fermi level are averaged over about 0.1 eV.", "A label such as Al1 counts that element's sites, in the structure's order.", "The formation energy is relative to hcp Hf, fcc Rh and fcc Al.", "Our list of phases has no other structure of this formula, so none was compared."], "structure": {"cell": {"a": 4.17, "c": 6.704}, "sites": [["Hf", "1a", 0, 0, 0], ["Rh", "1b", 0, 0, 0.5], ["Al", "1c", 0.5, 0.5, 0], ["Al", "4i", 0, 0.5, 0.2961]], "relaxed_in": "r²SCAN", "before_relaxation": {"source": "a calculated one from the Alexandria database", "space_group": "P4/mmm", "cell": {"a": 4.196, "c": 6.739}, "sites": [["Hf", "1a", 0, 0, 0], ["Rh", "1b", 0, 0, 0.5], ["Al", "1c", 0.5, 0.5, 0], ["Al", "4i", 0, 0.5, 0.2946]]}}, "values": {"formation_energy_eV_per_atom": -0.626, "energy_above_hull_meV_per_atom": 13, "cohesive_energy_eV_per_atom": 4.88, "band_gap_eV": 0.0, "states_at_fermi_level_per_eV_per_atom": 0.29, "unenhanced_sommerfeld_coefficient_mJ_per_K2_per_mol_of_atoms": 0.69, "density_g_per_cm3": 5.93, "volume_Å3_per_atom": 16.65, "magnetic_order": "none", "formation_energy_with_spin_orbit_eV_per_atom": -0.623, "band_gap_with_spin_orbit_eV": 0.0, "states_at_fermi_level_with_spin_orbit_per_eV_per_atom": 0.29, "dimensions_of_bonding": 3, "is_polar": false, "nearest_neighbours_Å": {"Rh–Al": 2.49, "Al–Al": 2.73, "Hf–Al": 2.88}, "neighbours": {"Hf": "12 Al (8 at 2.88 and 4 at 2.95 Å) and 2 Rh at 3.35 Å", "Rh": "8 Al at 2.49 Å and 2 Hf at 3.35 Å", "Al1": "8 Al at 2.88 Å and 4 Hf at 2.95 Å [cuboctahedron]", "Al2": "2 Rh at 2.49 Å, 7 Al (1 at 2.73, 2 at 2.88 and 4 at 2.95 Å) and 2 Hf at 2.88 Å"}, "lowest_mixture_of_other_formulas": [{"formula": "HfAl3", "space_group": "I4/mmm", "share_of_atoms": 0.444, "formation_energy_eV_per_atom": -0.439, "structure_is_from": "the Materials Project"}, {"formula": "Rh2Al5", "space_group": "P6_3/mmc", "share_of_atoms": 0.333, "formation_energy_eV_per_atom": -0.797, "structure_is_from": "the Materials Project"}, {"formula": "Hf2Rh3Al9", "space_group": "C2/c", "share_of_atoms": 0.222, "formation_energy_eV_per_atom": -0.802, "structure_is_from": "Alexandria"}], "energy_above_that_mixture_meV_per_atom": 13}, "notes_on_the_results": {"notes": ["No lower state came from starting with parallel or opposed spins."]}, "run_times": {"relaxation_and_ground_state": ["The learned potential PET-MAD, first guess at the structure, which DFT may not use (7 atoms): 12 s on 4 vCPUs (AMD EPYC).", "r²SCAN single point, 10 runs: from 5 s (7 atoms, 294 k-points, light settings) to 20 s (14 atoms, 144 k-points, spin-polarised, light settings) on 4 vCPUs (AMD EPYC), summing to 1.8 min.", "r²SCAN relaxation (7 atoms, 384 k-points, 5 steps): 10 s on 4 vCPUs (AMD EPYC).", "r²SCAN single point with band energies (7 atoms, 384 k-points, bands at 186 k-points): 12 s on 4 vCPUs (AMD EPYC).", "r²SCAN single point with density of states (7 atoms, 245 k-points, 1,960-point k-mesh for the density of states): 9 s on 4 vCPUs (AMD EPYC).", "r²SCAN+SOC single point with density of states (7 atoms, 245 k-points, 1,960-point k-mesh for the density of states): 15 s on 16 vCPUs (AMD EPYC).", "Together these used 14 vCPU-minutes."]}}